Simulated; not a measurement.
{"formula": "La2NS", "space_group": "R-3m", "property": "plasma frequency and Fermi velocity", "method": {"name": "r²SCAN", "program": "The DFT code and BoltzTraP2 26.3.1", "known_error": "In our tests on 28 metals, its plasma frequencies missed the measured ones by 13% in the median and were mostly too high, most of all in the magnets Fe and FeSn, at 1.7 and 2.6 times the measured."}, "notes": ["BoltzTraP2 interpolated the bands from 266 irreducible k-points. The sums over the Fermi surface are at 300 K, without spin–orbit coupling. The plasma frequency is Drude's, unscreened. All electrons are taken to have one mean free path λ, which isn't calculated. Correlations that make electrons heavier are left out."], "structure": {"cell": {"a": 3.89, "c": 20.011}, "sites": [["La", "6c", 0, 0, 0.2624], ["N", "3a", 0, 0, 0], ["S", "3b", 0, 0, 0.5]], "relaxed_in": "r²SCAN", "starting_structure": "a calculated one from the Alexandria database"}, "values": {"plasma_frequency_eV": 3.92, "rms_fermi_velocity_1e5_m_per_s": 5.69, "resistivity_times_mean_free_path_1e-16_ohm_m2": 19.0, "lowest_plasma_frequency_eV": 3.7, "highest_plasma_frequency_eV": 4.03, "resistivity_times_mean_free_path_along_best_axis_1e-16_ohm_m2": 18.4, "resistivity_times_mean_free_path_along_worst_axis_1e-16_ohm_m2": 20.3}, "ground_state": {"method": "r²SCAN", "program": "dft", "energy_above_hull_meV_per_atom": 5, "magnetic_order": "none"}, "notes_on_the_results": {"notes": ["The plasma frequency is 4.03 eV in the ab plane and 3.70 along c, with a root mean square of 3.92. On their own k-mesh, these sums have 0.40 states per eV and atom at the Fermi level.", "The resistivity times λ is 18.4 × 10⁻¹⁶ Ω m² in the ab plane and 20.3 along c, with a harmonic mean of 19.0."]}, "run_times": {"this_property": ["r²SCAN single point with band energies, 3 runs (4 atoms, 500 k-points): from 7 s (bands at 98 k-points) to 14 s (bands at 320 k-points) on 4 vCPUs (AMD EPYC), summing to 31 s.", "BoltzTraP2, band interpolation and Boltzmann transport, 2 runs (4 atoms, 2 bands): 6 s (98 irreducible k-points) and 6 s (266 irreducible k-points) on 4 vCPUs (AMD EPYC).", "Together these used 2.9 vCPU-minutes."]}}